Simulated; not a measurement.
{"formula": "Sc2Ir4GaAl", "space_group": "P4/mmm", "property": "electric field gradients and quadrupole couplings", "method": {"name": "r²SCAN", "program": "dft", "known_error": "These runs use's own PAW data, which differ from the ground state's."}, "notes": ["The gradients are for atoms at rest. Vzz is the tensor's principal value of largest size. A coupling is the size of eQVzz/h, for the isotope's tabulated quadrupole moment Q (Stone, IAEA, INDC(NDS)-0833, 2021). A site's number counts its element's sites in the structure's order.", "Spin–orbit coupling is left out, which can move the gradients at and beside Ir. In our tests it moved some heavy elements' by next to nothing, and Bi's in Bi₂Se₃ by over half."], "caution": "Some of these results are doubtful; see the notes after them.", "values": {"sites": {"Sc1": {"Vzz_1e21_V_per_m2": 0.77, "asymmetry": 0.0, "isotope": "45Sc", "quadrupole_coupling_size_MHz": 4.12, "highest_NQR_line_MHz": 0.882}, "Sc2": {"Vzz_1e21_V_per_m2": -0.77, "asymmetry": 0.0, "isotope": "45Sc", "quadrupole_coupling_size_MHz": 4.07, "highest_NQR_line_MHz": 0.873}, "Ir": {"Vzz_1e21_V_per_m2": 0.79, "asymmetry": 0.98, "isotope": "191Ir", "quadrupole_coupling_size_MHz": 15.6, "highest_NQR_line_MHz": 8.99}, "Ga": {"Vzz_1e21_V_per_m2": 0.14, "asymmetry": 0.0, "isotope": "69Ga", "quadrupole_coupling_size_MHz": 0.566, "highest_NQR_line_MHz": 0.283}, "Al": {"Vzz_1e21_V_per_m2": -0.05, "asymmetry": 0.0, "isotope": "27Al", "quadrupole_coupling_size_MHz": 0.166, "highest_NQR_line_MHz": 0.05}}}, "structure": {"cell": {"a": 4.389, "c": 6.208}, "sites": [["Sc", "1a", 0, 0, 0], ["Sc", "1d", 0.5, 0.5, 0.5], ["Ir", "4i", 0, 0.5, 0.2478], ["Ga", "1b", 0, 0, 0.5], ["Al", "1c", 0.5, 0.5, 0]], "relaxed_in": "r²SCAN", "starting_structure": "a calculated one from the Open Quantum Materials Database"}, "ground_state": {"method": "r²SCAN", "program": "dft", "energy_above_hull_meV_per_atom": 0, "magnetic_order": "none"}, "notes_on_the_results": {"notes": ["By Löwdin's projections in the DFT code, Ir's d orbitals hold 8.11 electrons, and dxy + dx²−y² − (dxz + dyz)/2 − dz² is 0.00, with z along the axis of Vzz. These counts move charge from anions to cations, so they compare only between sites with like neighbours, and to about 0.03 electron. A positive imbalance makes Vzz more positive, but uneven p orbitals, which aren't counted, often outweigh it.", "The gradient at Ir is less sure than the known error says.", "At Sc1, Sc2, Ga and Al, a coarser mesh of k-points may change the gradient by up to a quarter, or by 0.04 × 10²¹ V/m² where it is small.", "Where the asymmetry is near 1, Vzz's sign and axis say little."]}, "run_times": {"this_property": ["r²SCAN single point with electric field gradients (8 atoms, 3,380 k-points): 70 s on 4 vCPUs (Intel Xeon).", "r²SCAN single point with electric field gradients on a coarser k-mesh as a check (8 atoms, 1,536 k-points): 22 s on 4 vCPUs (Intel Xeon).", "r²SCAN single point (8 atoms, 720 k-points): 21 s on 4 vCPUs (AMD EPYC).", "Together these used 7.5 vCPU-minutes."]}}